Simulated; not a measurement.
{"formula": "Cs3Ag2YF9", "space_group": "P-3m1", "property": "band gap", "method": {"name": "HSE06, without phonons or spin–orbit coupling", "program": "The DFT code, with its own PAW data", "known_error": "We have no test on such magnets, and in our tests on 44 magnetic insulators of 3d metals HSE06 missed the measured gap by 0.7 eV on average."}, "notes": ["The remaining notes are on the crystal's structure and ground state.", "Without a U, r²SCAN can turn an insulating oxide or halide with moments into a metal.", "r²SCAN can give a metal moments that are too large, or that the real one lacks, and can choose the wrong order."], "caution": "The crystal's structure or ground state is in some doubt; see the notes after the results.", "values": {"band_gap_eV": 0.33, "gap_type": null, "least_direct_gap_eV": null, "sizes_of_the_largest_moments_within_atomic_spheres_μB": {"Ag": 0.33, "F": 0.19}}, "structure": {"cell": {"a": 6.396, "c": 7.928}, "sites": [["Cs", "1a", 0, 0, 0], ["Cs", "2d", "1/3", "2/3", 0.31], ["Ag", "2d", "1/3", "2/3", 0.8365], ["Y", "1b", 0, 0, 0.5], ["F", "3e", 0.5, 0, 0], ["F", "6i", 0.1599, 0.8401, 0.658]], "relaxed_in": "r²SCAN", "starting_structure": "a calculated one from the Alexandria database"}, "ground_state": {"method": "r²SCAN", "program": "dft", "energy_above_hull_meV_per_atom": 11, "band_gap_eV": 0.0, "magnetic_order": "ferromagnetic", "kind_of_order_is_decided_in_this_method": false}, "notes_on_the_results": {"notes": ["By itself the majority spin has a gap of 5.10 eV, and the minority spin one of 0.33.", "The band edges were sought over the whole zone, but the least direct gap wasn't.", "HSE06's state is the lowest that the DFT code found in a search among other orbitals, spin states and valences, in the ground state's cell and magnetic order.", "It lies 4.8 meV per atom below the state that HSE06 reaches without a search, which has no gap.", "Its electrons have less symmetry than the structure, which wasn't relaxed in that state.", "A distortion would probably widen the gap.", "The search can miss a lower state, and doesn't try orders of the charges or orbitals that need a larger cell.", "The gap is from a k-mesh of 72 points, and changes by under 1% on one of 192.", "The remaining notes are on the crystal's structure and ground state.", "The magnetic order is undecided, since the lowest states are too close to rank with confidence.", "The Ag ions lie on a symmetry axis and, by a rough count from the net moment, may have their d level partly filled. Uniform strains that split it led to no clearly lower state, but no run started from a Jahn–Teller distortion that alternates from ion to ion. So r²SCAN could have missed a gap that needs such a distortion, or an order of the orbitals or charges."]}, "run_times": {"this_property": ["HSE06 single point (15 atoms, 72 k-points, spin-polarised): 44 s on 16 vCPUs (Intel Xeon).", "HSE06 search for a lower state of the electrons (15 atoms, 72 k-points, spin-polarised): 11 min on 16 vCPUs (Intel Xeon).", "HSE06 single point with a search for the band edges (15 atoms, 72 k-points, spin-polarised): 55 s on 16 vCPUs (Intel Xeon).", "HSE06 single point with a search for the band edges, on a denser k-mesh (15 atoms, 192 k-points, spin-polarised): 2.3 min on 16 vCPUs (Intel Xeon).", "Together these used 4.0 vCPU-hours."]}}